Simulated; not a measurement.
{"formula": "Ba3P3O10Cl", "space_group": "Pca2_1", "property": "the band gap in LAK, TASK, mTASK or HLE17, semilocal stand-ins for a hybrid", "method": {"name": "a meta-GGA made for gaps, starting from the crystal as relaxed in r²SCAN", "program": "VASP 6.6.1", "settings": {"functional": "HLE17"}, "run_in": "HLE17", "in_general": "Each meta-GGA is self-consistent on the ground state's structure and magnetic order, without spin–orbit coupling. Against measured gaps, our mean signed errors for s–p semiconductors and for insulators over 4.5 eV were: TASK +0.1 and −0.5 eV, mTASK +0.4 and +0.5, LAK −0.2 and −2.4, HLE17 −0.3 and −1.7, and r²SCAN −0.6 and −2.5. All were low for oxides with empty d shells, and TASK averaged −0.7 in oxides and fluorides. VASP gives the levels, and our own scripts find the band edges. Any check in GPAW calls Libxc through a wrapper of our own for LAK and HLE17, and makes some of its PAW files afresh.", "caveats": ["HLE17's authors scaled its exchange and correlation empirically, partly to match semiconductors' measured band gaps, and this crystal may have been among those used."]}, "structure": {"cell": {"a": 14.265, "b": 5.607, "c": 14.203}, "sites": [["Ba", "4a", 0.0582, 0.0126, 0], ["Ba", "4a", 0.1838, 0.5013, 0.4265], ["Ba", "4a", 0.2027, 0.9981, 0.7127], ["P", "4a", 0.0327, 0.4997, 0.6537], ["P", "4a", 0.0833, 0.5132, 0.8605], ["P", "4a", 0.1789, 0.4904, 0.1306], ["O", "4a", 0.0085, 0.5159, 0.9361], ["O", "4a", 0.0243, 0.5377, 0.7637], ["O", "4a", 0.0484, 0.2415, 0.6315], ["O", "4a", 0.0686, 0.4099, 0.1247], ["O", "4a", 0.0988, 0.6769, 0.6103], ["O", "4a", 0.1381, 0.2809, 0.8577], ["O", "4a", 0.1469, 0.731, 0.8652], ["O", "4a", 0.1864, 0.7347, 0.0854], ["O", "4a", 0.2096, 0.4855, 0.2322], ["O", "4a", 0.2219, 0.2904, 0.072], ["Cl", "4a", 0.1204, 0.9979, 0.3605]], "relaxed_in": "r²SCAN", "starting_structure": "a measured one from the Crystallography Open Database"}, "values": {"band_gap_in_HLE17_in_eV": 6.8, "excess_of_the_least_direct_gap_over_the_band_gap_in_HLE17_in_eV": 0}, "notes_on_the_results": {"notes": ["Band gap in HLE17, by VASP, on the structure that r²SCAN gave: 6.80 eV, direct, at Γ.", "Band gap in r²SCAN itself, by our DFT code in the ground state: 6.02 eV, direct, at Γ."]}, "run_times": {"this_calculation": ["VASP, HLE17 ground state and band-edge search (68 atoms, 8 k-points): 47 min on 16 vCPUs (AMD EPYC)."]}}